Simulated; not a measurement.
{"series": "CHCCHCC* → CCCHCC* + H*, on the clean faces of conductors", "what_changes": "the face", "about": "These values are gathered from the members' own records, and the series may have further members that aren't given here. A pair of members is compared in the methods that have both. The methods disagree on it if two put it in opposite orders, each by more than any stated margin, and it's otherwise too close to tell if one is within that margin. Signs are counted likewise. A percentage is null where the mean size is within the margin. Agreement between methods doesn't show that they're right.", "quantities": [{"quantity": "the reaction's energy, in eV", "methods_and_checks": ["Plane-wave PAW DFT. rev-vdW-DF2 made the structures and vibrations, from starts that learned potentials proposed, and r²SCAN+rVV10, optB88-vdW and RPBE are single points on those structures. optB88-vdW is close kin to rev-vdW-DF2, so their agreement shows little, and RPBE has no dispersion, so it binds large fragments too weakly. A star marks what is adsorbed. Each fragment is alone in its cell on a clean face, where a film that grows is crowded and rough. Energies are electronic, with no zero-point energy unless they say so. Against 9 binding energies of H, O and small molecules on Ru, Rh and Ir, derived from measurements, the mean absolute error was 0.33 eV (29% of the mean size) in rev-vdW-DF2, 0.49 (43%) in r²SCAN+rVV10, 0.33 (29%) in optB88-vdW and 0.29 (25%) in RPBE. In rev-vdW-DF2, all of them were too strong. RPBE's error is mostly that of NH₃ and two alkanes, which it binds too weakly or not at all. In rev-vdW-DF2, 7 differences between them of over 0.2 eV (0.61 on average) were 25% off, and 100% had the right sign. So rev-vdW-DF2 missed our pass mark (0.2 eV and 25%, with differences under 50% off and 85% right in sign). Trends between faces are barely tested. No measured case had a halogen, a precursor or a large ligand, or was on Mo or a compound."], "members": [{"member": "CoAl(110)", "rev-vdW-DF2": 0.23, "r²SCAN+rVV10": 0.2, "optB88-vdW": 0.27, "RPBE": 0.28}, {"member": "NiAl(110)", "rev-vdW-DF2": 0.24, "r²SCAN+rVV10": 0.07, "optB88-vdW": 0.33, "RPBE": 0.36}, {"member": "RhAl(110)", "rev-vdW-DF2": 0.28, "r²SCAN+rVV10": 0.28, "optB88-vdW": 0.24, "RPBE": 0.32}, {"member": "RuAl(110)", "rev-vdW-DF2": 0.27, "r²SCAN+rVV10": 0.17, "optB88-vdW": 0.29, "RPBE": 0.34}, {"member": "ScSi(010)", "rev-vdW-DF2": 0.07, "r²SCAN+rVV10": 0.06, "optB88-vdW": 0.01, "RPBE": 0.04}], "agreement": {"margin": 0.05, "all methods but RPBE": {"on_each_member's_sign": {"agree": 4, "disagree": 0, "too_close_to_tell": 1}, "on_each_pair's_order": {"agree": 3, "disagree": 2, "too_close_to_tell": 5}}, "all methods": {"on_each_member's_sign": {"agree": 4, "disagree": 0, "too_close_to_tell": 1}, "on_each_pair's_order": {"agree": 3, "disagree": 2, "too_close_to_tell": 5}}, "r²SCAN+rVV10 against rev-vdW-DF2": {"on_each_member's_sign": {"agree": 5, "disagree": 0}, "on_each_pair's_order": {"agree": 3, "disagree": 0, "too_close_to_tell": 7}, "mean_difference": -0.062, "mean_absolute_difference_as_percent_of_the_mean_size": 28.4, "mean_absolute_difference_in_changes_between_members_as_percent_of_their_mean_size": 93.5}, "optB88-vdW against rev-vdW-DF2": {"on_each_member's_sign": {"agree": 4, "disagree": 0, "too_close_to_tell": 1}, "on_each_pair's_order": {"agree": 4, "disagree": 0, "too_close_to_tell": 6}, "mean_difference": 0.01, "mean_absolute_difference_as_percent_of_the_mean_size": 22.9, "mean_absolute_difference_in_changes_between_members_as_percent_of_their_mean_size": 82.6}, "RPBE against rev-vdW-DF2": {"on_each_member's_sign": {"agree": 4, "disagree": 0, "too_close_to_tell": 1}, "on_each_pair's_order": {"agree": 4, "disagree": 0, "too_close_to_tell": 6}, "mean_difference": 0.05, "mean_absolute_difference_as_percent_of_the_mean_size": 28.4, "mean_absolute_difference_in_changes_between_members_as_percent_of_their_mean_size": 71.7}}}, {"quantity": "the barrier, as the rise from the reactants to the highest of them, the top and the products, in eV", "methods_and_checks": ["Plane-wave PAW DFT. rev-vdW-DF2 made the structures and vibrations, from starts that learned potentials proposed, and r²SCAN+rVV10, optB88-vdW and RPBE are single points on those structures. optB88-vdW is close kin to rev-vdW-DF2, so their agreement shows little, and RPBE has no dispersion, so it binds large fragments too weakly. A star marks what is adsorbed. Each fragment is alone in its cell on a clean face, where a film that grows is crowded and rough. Energies are electronic, with no zero-point energy unless they say so. Against 15 barriers of small molecules on Ru, Rh, Ir and NiAl, derived from measurements (three are those of functionals that match molecular beams, one of them RPBE), the mean absolute error was 0.41 eV (46% of the mean size) in rev-vdW-DF2, 0.50 (55%) in r²SCAN+rVV10, 0.35 (39%) in optB88-vdW and 0.16 (18%) in RPBE. On average rev-vdW-DF2 put the 7 from the gas 0.56 eV (77%) too low, the 5 splittings on the surface 0.29 eV (31%) too low and the 3 recombinations 0.28 eV (22%) too high. In rev-vdW-DF2, 29 differences between them of over 0.2 eV (0.87 on average) were 58% off, and 86% had the right sign. So rev-vdW-DF2 missed our pass mark (0.2 eV and 25%, with differences under 50% off and 85% right in sign). RPBE met it. Trends between faces are barely tested. No measured case had a halogen, a precursor or a large ligand, or was on Mo or a silicide."], "members": [{"member": "CoAl(110)", "rev-vdW-DF2": 1.04, "r²SCAN+rVV10": 1.13, "optB88-vdW": 1.06, "RPBE": 1.09}, {"member": "NiAl(110)", "rev-vdW-DF2": 0.99, "r²SCAN+rVV10": 0.91, "optB88-vdW": 1.07, "RPBE": 1.1}, {"member": "RhAl(110)", "rev-vdW-DF2": 1.04, "r²SCAN+rVV10": 1.08, "optB88-vdW": 1.01, "RPBE": 1.06}, {"member": "RuAl(110)", "rev-vdW-DF2": 0.93, "r²SCAN+rVV10": 0.93, "optB88-vdW": 0.96, "RPBE": 1.0}, {"member": "ScSi(010)", "rev-vdW-DF2": 0.92, "r²SCAN+rVV10": 0.99, "optB88-vdW": 0.9, "RPBE": 0.96}], "agreement": {"margin": 0.05, "all methods but RPBE": {"on_each_member's_sign": {"agree": 5, "disagree": 0}, "on_each_pair's_order": {"agree": 3, "disagree": 3, "too_close_to_tell": 4}}, "all methods": {"on_each_member's_sign": {"agree": 5, "disagree": 0}, "on_each_pair's_order": {"agree": 3, "disagree": 3, "too_close_to_tell": 4}}, "r²SCAN+rVV10 against rev-vdW-DF2": {"on_each_member's_sign": {"agree": 5, "disagree": 0}, "on_each_pair's_order": {"agree": 4, "disagree": 1, "too_close_to_tell": 5}, "mean_difference": 0.024, "mean_absolute_difference_as_percent_of_the_mean_size": 5.7, "mean_absolute_difference_in_changes_between_members_as_percent_of_their_mean_size": 117.1}, "optB88-vdW against rev-vdW-DF2": {"on_each_member's_sign": {"agree": 5, "disagree": 0}, "on_each_pair's_order": {"agree": 5, "disagree": 0, "too_close_to_tell": 5}, "mean_difference": 0.016, "mean_absolute_difference_as_percent_of_the_mean_size": 3.7, "mean_absolute_difference_in_changes_between_members_as_percent_of_their_mean_size": 77.1}, "RPBE against rev-vdW-DF2": {"on_each_member's_sign": {"agree": 5, "disagree": 0}, "on_each_pair's_order": {"agree": 6, "disagree": 0, "too_close_to_tell": 4}, "mean_difference": 0.058, "mean_absolute_difference_as_percent_of_the_mean_size": 5.9, "mean_absolute_difference_in_changes_between_members_as_percent_of_their_mean_size": 60.0}}}]}